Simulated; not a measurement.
{"formula": "VPd4Cu3", "space_group": "P4/mmm", "property": "relaxed structure and formation energy", "method": {"name": "r²SCAN", "program": "dft", "known_error": "On magnetic metals in our tests, it missed measured formation enthalpies by 0.08 eV per atom and volumes by 2% on average. Its competing phases and elements may have used any of our builds. Put on one zero, their energies agreed within 0.13 meV per atom in nine of ten, but about one magnetic run in fifty ended in another state."}, "notes": ["A learned potential took the relaxation's first steps, and DFT finished it. No distortion of lower symmetry was looked for, except any that an order of spins or orbitals brings, so the crystal may be unstable against one.", "The hull is built from a list of measured and predicted phases of these elements, in the same method. Most of those were relaxed by a learned potential and then loosely by DFT, which in a few left the potential's cell as it was.", "In our tests the cohesive energies of 22 transition metals missed by 0.4 eV per atom on average, and a compound carries its elements' errors in proportion.", "The states at the Fermi level are averaged over about 0.1 eV.", "A label such as Cu1 counts that element's sites, in the structure's order.", "The formation energy is relative to bcc V, fcc Pd (ferromagnetic in r²SCAN, unlike the real metal; the moments lower that metal by about 10 meV per Pd atom) and fcc Cu.", "Our list of phases has no other structure of this formula, so none was compared.", "r²SCAN can give a metal moments that are too large, or that the real one lacks, and can choose the wrong order."], "caution": "Some of these results are doubtful; see the notes after them.", "values": {"formation_energy_eV_per_atom": -0.206, "energy_above_hull_meV_per_atom": 0, "cohesive_energy_eV_per_atom": 4.3, "band_gap_eV": 0.0, "states_at_fermi_level_per_eV_per_atom": 0.15, "unenhanced_sommerfeld_coefficient_mJ_per_K2_per_mol_of_atoms": 0.36, "density_g_per_cm3": 10.3, "volume_Å3_per_atom": 13.45, "magnetic_order": "antiferromagnetic", "kind_of_order_is_decided_in_this_method": true, "net_moment_μB_per_formula_unit": 0.0, "dimensions_of_bonding": 3, "is_polar": false, "nearest_neighbours_Å": {"Pd–Cu": 2.62, "V–Pd": 2.62}, "neighbours": {"V": "8 Pd at 2.62 Å and 4 Cu at 2.77 Å [cuboctahedron]", "Pd": "2 V at 2.62 Å, 6 Cu (2 at 2.62 and 4 at 2.64 Å) and 4 Pd at 2.77 Å [cuboctahedron]", "Cu1": "8 Pd at 2.64 Å and 4 Cu at 2.77 Å [cuboctahedron]", "Cu2": "8 Pd at 2.62 Å and 4 V at 2.77 Å [cuboctahedron]", "Cu3": "8 Pd at 2.64 Å and 4 Cu at 2.77 Å [cuboctahedron]"}, "shortest_distances_of_other_pairs_Å": {"V–V": 3.92}, "lowest_mixture_of_other_formulas": [{"formula": "VPd6Cu5", "space_group": "Cmmm", "share_of_atoms": 0.643, "formation_energy_eV_per_atom": -0.171, "structure_is_from": "Alexandria"}, {"formula": "VPd2", "space_group": "Immm", "share_of_atoms": 0.214, "formation_energy_eV_per_atom": -0.314, "structure_is_from": "the Materials Project"}, {"formula": "PdCu3", "space_group": "P4/mmm", "share_of_atoms": 0.143, "formation_energy_eV_per_atom": -0.102, "structure_is_from": "the Materials Project"}], "energy_above_that_mixture_meV_per_atom": -14}, "structure": {"cell": {"a": 3.916, "c": 7.015}, "sites": [["V", "1a", 0, 0, 0], ["Pd", "4i", 0, 0.5, 0.2484], ["Cu", "1b", 0, 0, 0.5], ["Cu", "1c", 0.5, 0.5, 0], ["Cu", "1d", 0.5, 0.5, 0.5]], "relaxed_in": "r²SCAN", "before_relaxation": {"source": "a calculated one from the Alexandria database", "space_group": "Pmma", "cell": {"a": 8.782, "b": 5.597, "c": 4.528}, "sites": [["V", "2a", 0, 0, 0], ["Pd", "4h", 0, 0.2493, 0.5], ["Pd", "4k", 0.25, 0.2499, 0.1118], ["Cu", "2b", 0, 0.5, 0], ["Cu", "2e", 0.25, 0, 0.6184], ["Cu", "2f", 0.25, 0.5, 0.6189]]}}, "notes_on_the_results": {"notes": ["The crystal's relaxation moved far from the starting structure.", "The crystal's relaxation began in space group Pmma with 16 atoms in the primitive cell, and ended within 0.03 Å of the higher symmetry of space group P4/mmm.", "A non-collinear magnetic order, of which none was calculated, is likely to be lower.", "It has no gap, as the valence and conduction bands overlap, by at least 0.62 eV."]}, "run_times": {"relaxation_and_ground_state": ["The learned potential PET-OMat, first guess at the structure, which DFT may not use (16 atoms): 9 s on 4 vCPUs (AMD EPYC).", "r²SCAN single point, 2 runs (16 atoms): 35 s (224 k-points, light settings) and 36 s (48 k-points, spin-polarised) on 4 vCPUs (Intel Xeon).", "r²SCAN single point, 26 runs (spin-polarised): from 16 s (16 atoms, 250 k-points, light settings) to 94 s (32 atoms, 224 k-points) on 16 vCPUs, summing to 19 min.", "r²SCAN relaxation, 6 runs: from 21 s (16 atoms, 168 k-points, 6 steps) to 5.2 min (32 atoms, 90 k-points, spin-polarised, 7 steps) on 16 vCPUs, summing to 12 min.", "r²SCAN single point with band energies, 3 runs (32 atoms, 224 k-points, spin-polarised): from 1.8 min (bands at 12 k-points) to 4.4 min (bands at 40 k-points) on 16 vCPUs (Intel Xeon), summing to 9.3 min.", "Together these used 11 vCPU-hours."]}}